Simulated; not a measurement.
{"formula": "Tl3F4", "space_group": "R-3m", "property": "spin–orbit splittings at the band edges", "method": {"name": "r²SCAN with spin–orbit coupling", "program": "dft", "known_error": "In our tests on 11 semiconductors with no atom heavier than tellurium, r²SCAN's split-off energies were typically 5% under the measured ones (in Carrier and Wei, arXiv:cond-mat/0403409), while its gaps are usually too narrow, and its spin splittings have had only one test against measurement (Sakano et al., arXiv:1205.3005)."}, "notes": ["The bands, and so the gap, were made self-consistent with spin–orbit coupling, with no atom moved.", "The crystal has an inversion, which with time reversal keeps every level twofold, so no band's spins are split.", "Coordinates of k are in the reciprocal axes of the conventional cell.", "The remaining notes are on the crystal's structure and ground state.", "The gap of a halide in r²SCAN is typically 25 to 35% too narrow, by our tests."], "values": {"r²SCAN_gap_without_the_coupling_eV": 3.03, "r²SCAN_gap_with_the_coupling_eV": 3.01, "valence_top_at": "Γ", "conduction_bottom_at": "near k = (0.08, 0.46, 1)", "valence_spin_splitting_meV": 0, "valence_spin_splitting_coefficient_α_eV_Å": 0, "conduction_spin_splitting_meV": 0, "conduction_spin_splitting_coefficient_α_eV_Å": 0}, "structure": {"cell": {"a": 7.746, "c": 18.89}, "sites": [["Tl", "3a", 0, 0, 0], ["Tl", "6c", 0, 0, 0.3747], ["Tl", "9d", 0.5, 0, 0.5], ["F", "6c", 0, 0, 0.2487], ["F", "18h", 0.1326, 0.8674, 0.0672]], "relaxed_in": "r²SCAN", "starting_structure": "a calculated one from the Alexandria database"}, "ground_state": {"method": "r²SCAN", "program": "dft", "energy_above_hull_meV_per_atom": 57, "magnetic_order": "none"}, "notes_on_the_results": {"notes": ["Without the coupling, the valence edge at Γ has three levels within 170 meV. With it, the second pair of levels there lies 161 meV lower than the first, and the third 170 meV lower. The closest fit to one threefold level has a split-off energy of 13 meV. That doesn't count as a value, since unrelated levels can fit so small an energy by chance.", "Without the coupling, the conduction edge isn't a threefold level that lies clear of the other bands, so it gets no split-off energy."]}, "run_times": {"this_property": ["r²SCAN+SOC single point with band energies (14 atoms, 3×3×3 k-mesh, with a search for the band edges over many further k-points): 7 s on 16 vCPUs (Intel Xeon)."]}}